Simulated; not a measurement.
{"formula": "YInSe3", "space_group": "R3m", "property": "orbital make-up of the electronic states", "method": {"name": "r²SCAN+rVV10, with Löwdin's projections of the states", "program": "our DFT code", "known_error": "In our tests on 61 crystals, our DFT code and VASP agreed within 0.05 eV on a centre and 1 point on a share nine times in ten, but another choice of orbitals often changes a share by 10 to 60% of itself, and typically moves a centre by 0.1 eV, or by 0.3 for an early metal's d and 0.7 for a metal's p."}, "notes": ["Our DFT code projects the states on free atoms' orbitals, made orthogonal by Löwdin's method, and our own script averages over energy, so counts and shares are approximate.", "A shell's centre is the mean energy of the middle 80% of its filled states, over all its element's atoms, and its marks are the means around their 10% and 90% points. Its count includes its share of the bonds, so a formally empty shell has one too.", "Energies are from the valence-band top, and states are counted down to −17 eV. A shell may have gaps between its marks, so its centre is a mean and needn't be a level. Weight in a distant band can pull a mark far out, and the centre too.", "The shares of the highest filled and the lowest empty state are means over any states that are degenerate with them. Those within 0.3 eV can differ, since a flatter band nearby can outweigh that state.", "The rest of the states lies in shells that aren't named, such as most elements' outer s, or in no orbital, as between the atoms. Most metals' empty p shells aren't projected on, so their neighbours' counts and shares take in part of that weight.", "The d shell of Y is wide enough to take in part of the neighbours' states, so its weight in the filled states can be too high.", "These states are calculated without spin–orbit coupling, which would split In 5p and Se 4p."], "caution": "The crystal's structure or ground state is in some doubt; see the notes after the results.", "values": {"filled_shells": {"Y 4d": {"electrons_per_atom": 1.8, "centre_eV": null, "lower_mark_eV": null, "upper_mark_eV": -0.7}, "In 5s": {"electrons_per_atom": 1.0, "centre_eV": -6.21, "lower_mark_eV": -12.4, "upper_mark_eV": -4.1}, "In 5p": {"electrons_per_atom": 1.5, "centre_eV": null, "lower_mark_eV": null, "upper_mark_eV": -1.8}, "Se 4p": {"electrons_per_atom": 4.6, "centre_eV": -1.94, "lower_mark_eV": -4.2, "upper_mark_eV": -0.6}}, "shares_within_0.3_eV_of_the_valence_band_top_percent": {"Se 4p": 91, "Y 4d": 6, "In 5p": 1, "the rest": 2}, "shares_within_0.3_eV_of_the_conduction_band_bottom_percent": {"In 5s": 39, "Se 4p": 32, "In 5p": 9, "Y 4d": 4, "the rest": 16}, "shares_of_the_highest_filled_state_percent": {"Se 4p": 96, "Y 4d": 2, "the rest": 1}, "shares_of_the_lowest_empty_state_percent": {"In 5s": 41, "Se 4p": 29, "In 5p": 8, "Y 4d": 4, "the rest": 18}}, "structure": {"cell": {"a": 4.149, "c": 29.091}, "sites": [["Y", "3a", 0, 0, 0], ["In", "3a", 0, 0, 0.4783], ["Se", "3a", 0, 0, 0.3912], ["Se", "3a", 0, 0, 0.6185], ["Se", "3a", 0, 0, 0.8498]], "relaxed_in": "r²SCAN+rVV10", "starting_structure": "a calculated one from the Alexandria database"}, "ground_state": {"method": "r²SCAN+rVV10", "program": "our DFT code", "energy_above_hull_meV_per_atom": 29, "magnetic_order": "none"}, "notes_on_the_results": {"notes": ["Part of Y 4d lies far down, among the s bands, which pull its lower mark down to −10.5 eV, and can pull its centre too, which comes out at −2.52 eV, so neither is given as a value.", "Part of In 5p lies far down, among the s bands, which pull its lower mark down to −12.8 eV, and can pull its centre too, which comes out at −5.30 eV, so neither is given as a value.", "The remaining notes are on the crystal's structure and ground state.", "At its size, the gap in r²SCAN+rVV10 is typically 20 to 40% too narrow, by our tests, and can be under half the real one."]}, "run_times": {"this_property": ["Our DFT code, r²SCAN+rVV10 single point with density of states (5 atoms, 7×7×7 k-mesh, 16×16×16 k-mesh for the density of states): 14 s on 16 vCPUs (AMD EPYC)."]}}